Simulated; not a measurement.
{"formula": "BaSrCa2Zn", "space_group": "P4/mmm", "property": "electric field gradients and quadrupole couplings", "method": {"name": "r²SCAN", "program": "dft", "known_error": "These runs use the DFT code's usual PAW data, as the ground state did."}, "notes": ["The gradients are for atoms at rest. Vzz is the tensor's principal value of largest size. A coupling is the size of eQVzz/h, for the isotope's tabulated quadrupole moment Q (Stone, IAEA, INDC(NDS)-0833, 2021).", "The gradients are those of the magnetic state, whose order, uneven filling of the orbitals or slight distortion can give a site a gradient or an asymmetry that the structure's symmetry forbids. Where it makes a site's atoms differ, the largest is given. An NQR line leaves out the hyperfine field of that order, which would split it.", "The remaining notes are on the crystal's structure and ground state.", "r²SCAN can give a metal moments that are too large, or that the real one lacks, and can choose the wrong order."], "caution": "Some of these results are doubtful; see the notes after them.", "structure": {"cell": {"a": 6.021, "c": 6.257}, "sites": [["Ba", "1a", 0, 0, 0], ["Sr", "1c", 0.5, 0.5, 0], ["Ca", "2e", 0, 0.5, 0.5], ["Zn", "1d", 0.5, 0.5, 0.5]], "relaxed_in": "r²SCAN", "starting_structure": "a calculated one from the Alexandria database"}, "values": {"sites": {"Ba": {"Vzz_1e21_V_per_m2": -1.31, "asymmetry": 0.0, "isotope": "137Ba", "quadrupole_coupling_size_MHz": 7.5, "highest_NQR_line_MHz": 3.75}, "Sr": {"Vzz_1e21_V_per_m2": -8.1, "asymmetry": 0.0, "isotope": "87Sr", "quadrupole_coupling_size_MHz": 59.7, "highest_NQR_line_MHz": 9.96}, "Ca": {"Vzz_1e21_V_per_m2": -3.53, "asymmetry": 0.02, "isotope": "43Ca", "quadrupole_coupling_size_MHz": 3.48, "highest_NQR_line_MHz": 0.747}, "Zn": {"Vzz_1e21_V_per_m2": 1.28, "asymmetry": 0.0, "Vzz_axis": "along c (towards a neighbouring Sr)", "isotope": "67Zn", "quadrupole_coupling_size_MHz": 3.78, "highest_NQR_line_MHz": 1.13}}}, "ground_state": {"method": "r²SCAN", "program": "dft", "energy_above_hull_meV_per_atom": null, "magnetic_order": "ferromagnetic", "kind_of_order_is_decided_in_this_method": false}, "notes_on_the_results": {"notes": ["At Ba, Sr and Ca, a coarser mesh of k-points may change the gradient by up to a quarter, or by 0.04 × 10²¹ V/m² where it is small.", "The remaining notes are on the crystal's structure and ground state.", "We don't give the energy above the hull, which is in doubt."]}, "run_times": {"this_property": ["r²SCAN single point with electric field gradients (5 atoms, 1,764 k-points, spin-polarised): 3.1 min on 4 vCPUs (Intel Xeon).", "r²SCAN single point with electric field gradients on a coarser k-mesh as a check (5 atoms, 810 k-points, spin-polarised): 41 s on 4 vCPUs (Intel Xeon).", "Together these used 15 vCPU-minutes."]}}